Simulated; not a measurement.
{"formula": "C15H12N4O", "space_group": "P-1", "property": "orbital make-up of the electronic states", "method": {"name": "r²SCAN+rVV10, with Löwdin's projections of the states", "program": "our DFT code", "known_error": "In our tests on 61 crystals, our DFT code and VASP agreed within 0.05 eV on a centre and 1 point on a share nine times in ten, but another choice of orbitals often changes a share by 10 to 60% of itself, and typically moves a centre by 0.1 eV, or by 0.3 for an early metal's d and 0.7 for a metal's p."}, "notes": ["Our DFT code projects the states on free atoms' orbitals, made orthogonal by Löwdin's method, and our own script averages over energy, so counts and shares are approximate.", "A shell's centre is the mean energy of the middle 80% of its filled states, over all its element's atoms, and its marks are the means around their 10% and 90% points. Its count includes its share of the bonds, so a formally empty shell has one too.", "What a shell has below the lowest energy that is counted, as in the 2s bands of N, O and F, is left out, so its count can be short.", "Energies are from the valence-band top, and states are counted down to −12 eV. A shell may have gaps between its marks, so its centre is a mean and needn't be a level. Weight in a distant band can pull a mark far out, and the centre too.", "The shares of the highest filled and the lowest empty state are means over any states that are degenerate with them. Those within 0.3 eV can differ, since a flatter band nearby can outweigh that state.", "The rest of the states lies in shells that aren't named, such as most elements' outer s, or in no orbital, as between the atoms.", "The remaining notes are on the crystal's structure and ground state.", "In a crystal of molecules, the gap in r²SCAN+rVV10 was typically 35 to 45% narrower than by G₀W₀ in our tests."], "values": {"filled_shells": {"C 2p": {"electrons_per_atom": 2.7, "centre_eV": -5.1, "lower_mark_eV": -9.3, "upper_mark_eV": -1.3}, "H 1s": {"electrons_per_atom": 0.7, "centre_eV": -5.73, "lower_mark_eV": -9.5, "upper_mark_eV": -2.9}, "O 2p": {"electrons_per_atom": 4.1, "centre_eV": -4.79, "lower_mark_eV": -8.2, "upper_mark_eV": -1.2}, "N 2p": {"electrons_per_atom": 3.3, "centre_eV": -3.79, "lower_mark_eV": -9.1, "upper_mark_eV": -0.5}}, "shares_within_0.3_eV_of_the_valence_band_top_percent": {"N 2p": 43, "C 2p": 38, "O 2p": 6, "H 1s": 2, "the rest": 12}, "shares_within_0.3_eV_of_the_conduction_band_bottom_percent": {"C 2p": 67, "N 2p": 29, "the rest": 4}, "shares_of_the_highest_filled_state_percent": {"C 2p": 64, "N 2p": 20, "O 2p": 14, "H 1s": 1, "the rest": 1}, "shares_of_the_lowest_empty_state_percent": {"C 2p": 66, "N 2p": 28, "the rest": 5}}, "structure": {"cell": {"a": 3.764, "b": 10.496, "c": 15.216, "alpha": 76.17, "beta": 84.34, "gamma": 81.23}, "sites": [["C", "2i", 0.0435, 0.31, 0.2064], ["C", "2i", 0.092, 0.3398, 0.2889], ["C", "2i", 0.0743, 0.8163, 0.7971], ["C", "2i", 0.1128, 0.4025, 0.1258], ["C", "2i", 0.1988, 0.46, 0.2908], ["C", "2i", 0.1947, 0.906, 0.7196], ["C", "2i", 0.2225, 0.5218, 0.1279], ["C", "2i", 0.2634, 0.5517, 0.2104], ["C", "2i", 0.2627, 0.0428, 0.8178], ["C", "2i", 0.2872, 0.0246, 0.728], ["C", "2i", 0.3181, 0.2605, 0.6434], ["C", "2i", 0.3242, 0.1686, 0.9241], ["C", "2i", 0.3863, 0.6944, 0.4953], ["C", "2i", 0.3993, 0.9107, 0.426], ["C", "2i", 0.4033, 0.1243, 0.6494], ["H", "2i", 0.048, 0.2688, 0.3523], ["H", "2i", 0.0791, 0.379, 0.0619], ["H", "2i", 0.0577, 0.1524, 0.955], ["H", "2i", 0.1596, 0.2976, 0.6976], ["H", "2i", 0.2113, 0.8834, 0.6532], ["H", "2i", 0.2337, 0.4825, 0.3551], ["H", "2i", 0.2755, 0.5919, 0.0645], ["H", "2i", 0.2977, 0.6201, 0.5526], ["H", "2i", 0.3194, 0.0142, 0.4277], ["H", "2i", 0.3507, 0.6448, 0.2121], ["H", "2i", 0.3695, 0.2698, 0.9192], ["H", "2i", 0.4751, 0.9013, 0.036], ["O", "2i", 0.3581, 0.1536, 0.8315], ["N", "2i", 0.0563, 0.8428, 0.879], ["N", "2i", 0.1541, 0.9543, 0.889], ["N", "2i", 0.2941, 0.8215, 0.4983], ["N", "2i", 0.4222, 0.3509, 0.5719]], "relaxed_in": "r²SCAN+rVV10", "starting_structure": "a measured one from the Crystallography Open Database"}, "ground_state": {"method": "r²SCAN+rVV10", "program": "our DFT code", "energy_above_hull_meV_per_atom": 270, "magnetic_order": "none"}, "run_times": {"this_property": ["Our DFT code, r²SCAN+rVV10 single point with density of states (64 atoms, 63 k-points, 360-point k-mesh for the density of states): 2.5 min on 16 vCPUs (AMD EPYC)."]}}